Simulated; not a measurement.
{"step": "Al(CH3CH(CH2)CH3)* → Al* + CH3CH(CH2)CH3*", "abbreviations": {"CH3CH(CH2)CH3": "isobutyl, C4H9"}, "face": "IrAl(110)", "about": "Part of a network of reactions for the thermal atomic layer deposition of IrAl on itself. The slab was cut from the crystal at rev-vdW-DF2's lattice (a = 3.006 Å), and is 6.5 Å thick, with its lowest 50% of atoms held and Al and Ir outermost. In rev-vdW-DF2 it had the lowest surface energy, by only 1 to 3%, of 8 endings of 5 low-index faces that aren't polar, each in its smallest cell, at chemical potentials midway between those of the film's equilibria with its two neighbouring solids. In rev-vdW-DF2's tests of this slab with Cl, CO and an adatom, a finer k-mesh than the energies' moved an energy of adsorption by up to 0.04 eV (2.2%), a wider cell (where the site was the same) by 0.02 eV (1.0%), and more held layers by 0.08 eV (4.1%), where the percentages are of those energies' mean size.", "method": "Plane-wave PAW DFT in our DFT code. rev-vdW-DF2 made the structures and vibrations, from starts that learned potentials proposed, and r²SCAN+rVV10, optB88-vdW and RPBE are single points on those structures. optB88-vdW is close kin to rev-vdW-DF2, so their agreement shows little, and RPBE has no dispersion, so it binds large fragments too weakly. A star marks what is adsorbed. Each fragment is alone in its cell on a clean face, where a film that grows is crowded and rough. Energies are electronic, with no zero-point energy unless they say so. The slab is Al32Ir32, with its lowest 32 atoms held, in a cell of 1.02 nm² by 25 Å, with a dipole correction. Its k-mesh is 2×2 shifted for structures and 3×3 for energies, which are extrapolated from a Gaussian smearing of 0.2 eV. Each energy had a search for lower electronic states. rev-vdW-DF2's also tested for a magnet, and the other methods have spin only where it found one. Wavenumbers are with the slab held still, so by the reduced mass the stretch of a bond to one of its atoms is too low, by up to about half where that atom is much the lighter. Reactants and products are each at their lowest found, and apart, from runs that aren't among those timed here. Atoms count as bonded within 1.22 times the sum of their covalent radii plus 0.1 Å, and hollows of different stacking aren't told apart.", "search": "The learned potential PET-MAD began 18 scans and 40 guesses with the bonds half made, and refined the lowest, which it also tried at 24 other places. Another learned potential climbed from 32 copies of the lowest tops. DFT tried 4 of the lowest paths, and a lower one may exist. Moves between sites and conformers are taken to be faster than the step. One calculator jumped between all these structures, which is the likely cause of any warning on its trajectory's energy.", "known_errors": ["Against 15 barriers of small molecules on Ru, Rh, Ir and NiAl, derived from measurements (three are those of functionals that match molecular beams, one of them RPBE), the mean absolute error was 0.41 eV (46% of the mean size) in rev-vdW-DF2, 0.50 (55%) in r²SCAN+rVV10, 0.35 (39%) in optB88-vdW and 0.16 (18%) in RPBE. On average rev-vdW-DF2 put the 7 from the gas 0.56 eV (77%) too low, the 5 splittings on the surface 0.29 eV (31%) too low and the 3 recombinations 0.28 eV (22%) too high. In rev-vdW-DF2, 29 differences between them of over 0.2 eV (0.87 on average) were 58% off, and 86% had the right sign. So rev-vdW-DF2 missed our pass mark (0.2 eV and 25%, with differences under 50% off and 85% right in sign). RPBE met it. Trends between faces are barely tested. No measured case had a halogen, a precursor or a large ligand, or was on Mo or a silicide.", "In all 26 whole reactions that were checked against tabulated enthalpies (of metal halides, carbonyls and RuO₄), all four methods put the way from the gaseous precursor to the film too far uphill, by a mean 1.6 to 1.9 eV a molecule (47% to 57% of the mean size). Their spread doesn't show this error, and how it's shared among the steps is unknown.", "A random 162 steps were searched again on PET-MAD alone, about three times as hard and from another seed. In rev-vdW-DF2 its top was over 0.1 eV lower (about 14% of a typical barrier) in 24, and that much higher in 11. Only 10 of the lower ones were converged saddles that lead to the products, and those were at most 0.5 eV lower.", "As a test of the program alone, VASP made r²SCAN+rVV10 single points on the same structures for 1099 steps of smaller fragments without spin. Its barriers differed from our DFT code's by a mean 0.004 eV (0.6% of their mean size), and by at most 0.03."], "outcome": "The top is a saddle that was converged on DFT's forces, with a negative curvature along its mode. DFT relaxations from its two sides gave the structures before and after it. Those could stop at 0.05 eV/Å, so either may be a shelf and no true minimum.", "top_above_the_reactants_eV": {"rev-vdW-DF2": 1.55, "r²SCAN+rVV10": 1.8, "optB88-vdW": 1.59, "RPBE": 2.05, "range": "0.50 eV, 29% of their mean size (0.25 eV without RPBE)"}, "reaction_energy_eV": {"rev-vdW-DF2": 0.69, "r²SCAN+rVV10": 0.76, "optB88-vdW": 0.77, "RPBE": 1.15, "range": "0.46 eV, 55% of their mean size (0.08 eV without RPBE)", "signs": "agree"}, "rates": {"about": "By transition-state theory, at kT/h over the highest in free energy of the top and the two sides, with no tunnelling, diffusion or count of equivalent paths. Where two fragments meet, a constant is per site, and is to be multiplied by both coverages. The adsorbate's atoms vibrate harmonically on a rigid slab, with imaginary modes and those under 50 cm⁻¹ raised to that, which understates the entropy of what is loosely bound.", "°C": [200, 300, 400], "forward": {"rev-vdW-DF2_zero_point_change_to_the_top_eV": -0.07, "rev-vdW-DF2_prefactor_over_the_top_at_300_°C_per_s": "4.6e+12", "log10_rate_constant_per_s": {"rev-vdW-DF2": [-3.1, -0.3, 1.6], "r²SCAN+rVV10": [-5.8, -2.6, -0.3], "optB88-vdW": [-3.5, -0.7, 1.3], "RPBE": [-8.5, -4.8, -2.2], "range": [5.4, 4.5, 3.8], "range_without_RPBE": [2.7, 2.3, 1.9]}}, "backward": {"rev-vdW-DF2_zero_point_change_to_the_top_eV": -0.04, "rev-vdW-DF2_prefactor_over_the_top_at_300_°C_per_s": "1.4e+13", "log10_rate_constant_per_s": {"rev-vdW-DF2": [4.5, 6.0, 7.1], "r²SCAN+rVV10": [2.5, 4.4, 5.7], "optB88-vdW": [4.8, 6.3, 7.4], "RPBE": [4.0, 5.6, 6.7], "range": [2.3, 1.9, 1.7], "range_without_RPBE": [2.3, 1.9, 1.7]}}}, "in_rev-vdW-DF2": {"apart": {"Al(CH3CH(CH2)CH3)*": "Al to 2 Al and 2 Ir", "Al*": "Al to 2 Al and 2 Ir", "CH3CH(CH2)CH3*": "C to 1 Ir"}, "along_the_path": {"before": {"eV_against_the_top_on_the_structures_mesh": -0.24, "parting_Al1–C2_Å": 2.27, "bonded": "Al to 2 Al and 2 Ir; C to 1 Ir"}, "top": {"eV_against_the_top_on_the_structures_mesh": 0.0, "parting_Al1–C2_Å": 3.03, "bonded": "Al to 1 Al and 1 Ir; C to 1 Ir"}, "after": {"eV_against_the_top_on_the_structures_mesh": -0.78, "parting_Al1–C2_Å": 4.65, "bonded": "Al to 2 Al and 2 Ir; C to 1 Ir"}}, "at_the_top": {"bonds_to_the_slab_Å": {"Al1–Ir(s)": [2.38], "Al1–Al(s)": [3.01], "C2–Ir(s)": [2.2]}, "own_bonds_Å": {"C2–C5": 1.54, "C5–C7": 1.52, "C5–C11": 1.53}, "bader_charge_e": 0.59, "bader_charges_e": {"Al1": 0.92, "C2": -0.19, "C5": 0.06, "C7": 0.01, "C11": 0.02}, "work_function_eV": {"clean": 5.22, "with_it": 4.57}, "d_band_centre_of_the_bonded_atoms_when_clean_eV": -1.69, "largest_move_of_a_slab_atom_Å": 0.2, "wavenumbers_cm-1": "43i 35 57 62 79 116 166 218 228 286 299 361 399 551 670 802 882 924 938 1008 1071 1142 1171 1188 1251 1276 1343 1354 1368 1418 1428 1443 1446 2571 2619 2840 2907 2922 2957 2986 2997 3000", "structure_Å": "Al1 0.00 0.00 2.13; C2 0.88 2.90 2.03; H3 0.55 2.02 2.65; H4 0.02 3.58 2.13; C5 2.07 3.52 2.79; H6 2.60 4.20 2.08; C7 3.07 2.49 3.29; H8 2.59 1.84 4.05; H9 3.95 2.96 3.75; H10 3.43 1.82 2.49; C11 1.56 4.39 3.95; H12 2.40 4.85 4.49; H13 0.91 5.20 3.58; H14 0.98 3.78 4.66; Al(s) 2.06 -0.22 -0.06; Ir(s) -0.62 -0.26 -0.16; Ir(s) 1.19 2.26 -0.06"}}, "run_times": ["a search for a fragment's poses with the learned potential PET-MAD (78 atoms): 417 s on 16 vCPUs (AMD EPYC).", "a search for a step's saddles with the learned potential PET-MAD (78 atoms): 3,004 s on 16 vCPUs (Intel Xeon).", "rev-vdW-DF2 search for a saddle and its ends in our DFT code, with the learned potential PET-MAD choosing the steps, 2 runs (78 atoms): 329 to 3,098 s each on 16 vCPUs (AMD EPYC, Intel Xeon).", "rev-vdW-DF2 relaxation of a slab in our DFT code (64 atoms): 18 s on 16 vCPUs (AMD EPYC).", "rev-vdW-DF2 single point on a slab in our DFT code, with a search for lower electronic states, 3 runs (64 to 78 atoms): 13 to 188 s each on 16 vCPUs (AMD EPYC).", "r²SCAN+rVV10 single point on a slab in our DFT code, with a search for lower electronic states, 2 runs (64 to 78 atoms): 79 to 151 s each on 16 vCPUs (AMD EPYC).", "optB88-vdW single point on a slab in our DFT code, with a search for lower electronic states, 2 runs (64 to 78 atoms): 30 to 38 s each on 16 vCPUs (AMD EPYC).", "RPBE single point on a slab in our DFT code, with a search for lower electronic states, 2 runs (64 to 78 atoms): 19 to 25 s each on 16 vCPUs (AMD EPYC).", "searches for saddles and their ends with a learned potential, and not DFT (78 atoms): 35 s on one shared H100.", "rev-vdW-DF2 force constants of an adsorbate by finite differences in our DFT code, 3 runs (78 atoms): 334 to 605 s each on 16 vCPUs (AMD EPYC, Intel Xeon)."]}